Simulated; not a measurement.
{"formula": "CaBr2·6H2O", "space_group": "P321", "property": "point defect", "of": {"defect": "H vacancy", "site": ["H", "6g", 0.0968, 0.4229, 0.0984]}, "method": {"name": "DD-RSH-CAM supercell at one k-point, with the atoms held where r²SCAN+rVV10 left them after a search in PBEsol, and corrected for its size", "program": "VASP 6.6.1, with our DFT code for the band gap and the permittivities, and pydefect 0.10.1 for the correction"}, "notes": ["Only the nearest neighbours are listed, so longer bonds may be left out.", "The remaining notes are on the crystal's structure and ground state.", "The gap in r²SCAN+rVV10 is typically 20 to 30% too narrow, by our tests."], "caution": "Some of these results are doubtful; see the notes after them.", "values": {"host_band_gap_eV": 7.51, "stable_charges": [1, 0, -1], "transition_levels": [{"charges": "+1/0", "above_valence_band_eV": 2.4, "below_conduction_band_eV": 5.11}, {"charges": "0/-1", "above_valence_band_eV": 2.42, "below_conduction_band_eV": 5.09}]}, "structure": {"cell": {"a": 8.053, "c": 3.903}, "sites": [["Ca", "1a", 0, 0, 0], ["O", "3e", 0.3015, 0, 0], ["O", "3f", 0.7952, 0, 0.5], ["H", "6g", 0.0968, 0.4229, 0.0984], ["H", "6g", 0.1097, 0.7759, 0.5286], ["Br", "2d", "1/3", "2/3", 0.4447]], "relaxed_in": "r²SCAN+rVV10", "starting_structure": "a measured one from the Crystallography Open Database"}, "ground_state": {"method": "r²SCAN+rVV10", "program": "our DFT code", "energy_above_hull_meV_per_atom": 0, "magnetic_order": "none"}, "notes_on_the_results": {"notes": ["Charges from +1 to −1 were calculated, in a supercell of 126 atoms whose images lie 11.2 Å apart. There, at one mean-value k-point, away from Γ, VASP relaxed six defect structures with PBEsol, and then, with r²SCAN+rVV10, the best at each charge that the defect held. A relaxation stops, often at its first step in the second functional, once it is predicted to gain under 4 meV more in the first or 8 meV in the second, and that gain is counted. One that runs out of steps may have up to 50 meV left. The size correction (after Kumagai and Oba) uses a static permittivity of 5.4 to 9.3 by axis. Of two sites it is on the one that is lowest at a charge of −1, by 0.09 eV in PBEsol. Its other charges were started only there, and on another site its levels may differ.", "VASP then ran DD-RSH-CAM on three of the defect's structures and on the perfect cell, with the atoms held. Those are the states that were stable in r²SCAN or might become so, and the hybrid hasn't tested any other charge. The valence-band top is the perfect cell's highest level, moved by r²SCAN's step from its k-point to the true top, and the gap of 7.5 eV is DD-RSH-CAM's by our DFT code. DD-RSH-CAM's share of exact exchange falls from 100% at short range to 39% at long range, which is the inverse of the crystal's electronic permittivity, and is half way between at 0.4 Å.", "As the Fermi level rises through the gap, the defect's charge goes from +1 to 0, then −1. (+1/0) lies 2.40 eV above the valence-band top and 5.11 eV below the conduction-band bottom. (0/−1) lies 2.42 eV above the valence-band top and 5.09 eV below the conduction-band bottom.", "Counting from the valence-band top, the study from r²SCAN+rVV10's energies, in HSE06's gap of 5.4 eV, has (+1/0) at 0.97 eV; (0/−1) at 1.08 eV. That puts (+1/0) 4.40 eV and (0/−1) 4.29 eV below HSE06's conduction-band bottom.", "At a charge of −1, one H atom nearby moves 1.1 Å, to lie between two empty sites, and then has 1 O at 1.04 Å. At a charge of 0, with one unpaired electron and 72% of the atoms' spin on one O, its nearest O (at first 0.97 Å away) moves about 0.15 Å inwards. At a charge of +1, one Br atom nearby moves 1.3 Å towards the site, and then has 1 O at 1.83 Å.", "At a charge of −1, DD-RSH-CAM leaves a force of 1.7 eV/Å, net of any in the perfect cell, on an atom, so that state might gain up to some tenths of an eV by relaxing.", "The charge 0 is stable by only 0.01 eV, which is within this method's error, so it may not be stable at all. In the study in r²SCAN, the last hole at a charge of +1 is bound hardly more deeply, if at all, than one that traps itself in the perfect crystal, which gains 0.91 eV with its self-interaction avoided. So it may belong or pass to the host, and that charge may not be stable. In our tests on nine oxides of Zn, Cd or main-group metals, DD-RSH-CAM's gap was always wider than the measured one, by 0.7 eV on average. So this gap may be too wide, and levels may lie nearer one edge or both than is given.", "The remaining notes are on the crystal's structure and ground state.", "Its volume ends 5% smaller than in the measured structure from which it began. The calculation leaves out thermal and zero-point expansion."], "on_the_method": {"known_error": "This sort of defect wasn't checked systematically, but donors' levels deeper than 0.1 eV were 0.4 eV from measured ones on average, and anion vacancies' 0.2 eV."}}, "run_times": {"this_property": ["Our DFT code, r²SCAN DFPT permittivity and Born charges with their ground state (21 atoms, 45 k-points, further k-points of its own for the field's response): 13 s on 16 vCPUs (Intel Xeon).", "Our DFT code, RPA@r²SCAN dielectric matrix at one q-point with its ground state (21 atoms, 2 k-points, 914 empty bands, 150 eV screening cutoff): 17 s on 16 vCPUs (AMD EPYC).", "Our DFT code, DD-RSH-CAM single point (21 atoms, 36 k-points): 31 s on 16 vCPUs (AMD EPYC).", "Our DFT code, r²SCAN single point, 2 runs (21 atoms): 8 s (45 k-points) and 10 s (250 k-points) on 4 vCPUs (AMD EPYC).", "Our DFT code, r²SCAN single point with band energies (21 atoms, 45 k-points, bands at 71 k-points): 7 s on 16 vCPUs (AMD EPYC).", "Our DFT code, r²SCAN single point with band energies (21 atoms, 45 k-points, bands at 4 k-points): 9 s on 4 vCPUs (AMD EPYC).", "Our DFT code, HSE06 single point (21 atoms, 36 k-points): 20 s on 16 vCPUs (Intel Xeon).", "Our DFT code, r²SCAN single point with band energies (21 atoms, 128 k-points, bands at 4 k-points): 12 s on 4 vCPUs (AMD EPYC).", "Our DFT code, r²SCAN DFPT Γ-point phonons, permittivity and Born charges with their ground state (21 atoms, 45 k-points, further k-points of its own for the field's response): 29 s on 16 vCPUs (AMD EPYC).", "pydefect, finite-size charge corrections, 7 runs: 2 to 4 s each on 4 vCPUs, summing to 22 s.", "Its runs, timed or not, include those on the perfect crystal, and the semilocal search for the defect's structures."]}}